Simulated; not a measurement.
{"subject": "Segregation of Cl to the coincidence interface of Cu(111) with Ti-terminated TiN(111)", "series": ["Guests at the coincidence interface of Cu(111) with Ti-terminated TiN(111), in which the guest changes", "Cl at the interfaces of Cu (fcc), in which the other material or the faces that meet changes"], "method": "Plane-wave PAW r²SCAN, at a cutoff of 510 eV, with no spin–orbit coupling, zero-point energy or entropy. The periodic cell has 147 sites and one guest for every 0.66 nm² of the interface, 8.8 Å from its images. Its size is fixed, and its second interface, whose atoms are held, is 14.7 Å away across the Cu. The learned potential PET-MAD proposed forms at the interface from 47 starts. r²SCAN relaxed 6 of those forms, mostly the likeliest to be lowest. The perfect crystal, in a cell of 108 sites, was searched likewise. The starts had the guest both on sites and in holes, and an atom that it replaces goes to the perfect crystal. A guest beside a vacancy wasn't tried, and a large one may lie lower there. Nor was it tried on the sites of the TiN or inside that, where it may lie lower. Relaxations ran to 0.015 eV/Å, looser than the program's default, on 6 k-points with a Gaussian smearing of 0.25 eV. Each energy is a single point on 35 k-points, at a smearing of 0.15 eV, with a search for lower electronic states, extrapolated to no smearing. In those the program solves a few k-points and interpolates to the rest, which isn't its default, and the search's trials take a coarser mesh. The other cells' meshes are about as dense. The other methods are such single points on r²SCAN's lowest structures, scaled to their own volume of Cu: PBEsol (480 eV, lengths × 0.9964) and RPBE (480 eV, lengths × 1.0269). Neighbours are an element's atoms up to 1.25 times as far as its nearest. A Bader charge is left out where the program warned that the basins are ill-defined. A segregation energy is a form's energy less that of the guest's lowest form in the perfect crystal, so a negative one means that the interface binds it. Whether the guest would dissolve or precipitate isn't tested.", "known_errors": "In our tests on 6 cases at interfaces, twice the area moved the lowest segregation energy by 0.04 eV on average (8% of the mean size, and at most 0.11 eV), and the change in the work of separation by 0.07 eV on average (8% of the mean size, and at most 0.18 eV). Harder searches on other potentials found a form over 0.05 eV lower, in the bulk or at the interface, in none of 20 random cases, and on the faces in 4 of 20. None of those tests had a compound wire or SiO2. ", "lab_check": "Too few measurements could be compared to pass or fail our segregation energies at interfaces. Against the only one, a loosely measured enthalpy at Al's interface with Al₂O₃, r²SCAN bound the guest too weakly, by 57% of the measured size.", "clean_interface": {"method": "r²SCAN", "surface_cells_of_wire_and_partner": [4, 3], "angle_between_their_shortest_lattice_vectors_deg": 30.0, "wire_strain_percent": 0, "partner_principal_strains_percent": [-2.4, -2.4], "wire_thickness_A": 14.7, "partner_thickness_A": 9.6, "wire_atoms_in_a_full_layer": 12, "wire_atoms_added_at_the_interface": 0, "wires_outer_layers": [{"atoms": 12, "spacing_from_the_partners_first_layer_A": 2.27}], "pairs_across_the_interface": {"Cu-N": {"shortest_A": 3.52}, "Cu-Ti": {"shortest_A": 2.5, "within_3.5_A": {"pairs_per_nm2": 54.2, "mean_A": 2.87}}}, "work_of_separation_J_m2": 3.65, "work_of_parting_one_layer_within_the_wire_J_m2": 3.0, "found_by": "learned potentials' searches over translations and the number of the wire's atoms, with the lowest forms relaxed in r²SCAN. The orientation and termination were chosen, and the interface was kept sharp."}, "in_the_perfect_crystal": [{"form": "in place of Cu", "r²SCAN": {"site_without_the_guest": {"neighbours": "12 Cu at a mean 2.53 Å", "Voronoi_volume_A3": 11.4}, "guest_to_neighbours_A": {"Cu": [2.61, 2.61, 2.61, 2.61, 2.61, 2.61, 2.61, 2.61, 2.61, 2.62, 2.62, 2.62]}, "guest_Voronoi_volume_A3": 12.6, "largest_move_of_the_host_A": 0.09, "guest_Bader_charge_e": -0.61, "guest_Hirshfeld_moment_muB": 0.0}, "PBEsol": {"guest_Hirshfeld_moment_muB": 0.0}, "RPBE": {"guest_Hirshfeld_moment_muB": 0.0}}], "at_the_interface": [{"form": "in place of Cu, 0.6 Å from the plane (the roomiest site)", "such_places_per_nm2": 13.55, "r²SCAN": {"site_without_the_guest": {"neighbours": "9 Cu at a mean 2.54 Å and 2 Ti at a mean 2.81 Å", "Voronoi_volume_A3": 12.5}, "guest_off_that_site_A": 0.74, "guest_to_neighbours_A": {"Cu": [2.24, 2.55, 2.62], "Ti": [2.31, 2.51, 2.51], "N": [2.94]}, "guest_Voronoi_volume_A3": 13.6, "largest_move_of_the_host_A": 0.27, "guest_Hirshfeld_moment_muB": 0.0, "segregation_energy_eV": -1.07}, "PBEsol": {"guest_Hirshfeld_moment_muB": 0.0}, "RPBE": {"guest_Hirshfeld_moment_muB": 0.0}}, {"form": "in place of Cu, 1.1 Å from the plane", "such_places_per_nm2": 4.52, "r²SCAN": {"site_without_the_guest": {"neighbours": "9 Cu at a mean 2.55 Å and 3 Ti at a mean 2.75 Å", "Voronoi_volume_A3": 12.3}, "guest_off_that_site_A": 0.5, "guest_to_neighbours_A": {"Ti": [2.41, 2.41, 2.42], "Cu": [2.55, 2.58, 2.61, 2.76, 2.78, 2.81, 3.1, 3.11, 3.13]}, "guest_Voronoi_volume_A3": 13.4, "largest_move_of_the_host_A": 0.16, "guest_Bader_charge_e": -0.87, "guest_Hirshfeld_moment_muB": 0.0, "segregation_energy_eV": -0.91}}, {"form": "in place of Cu, 3.2 Å from the plane", "such_places_per_nm2": 13.55, "r²SCAN": {"site_without_the_guest": {"neighbours": "12 Cu at a mean 2.54 Å", "Voronoi_volume_A3": 11.5}, "guest_off_that_site_A": 0.34, "guest_to_neighbours_A": {"Cu": [2.44, 2.46, 2.53, 2.54, 2.54, 2.56, 2.69, 2.69, 2.71, 2.79, 2.79, 2.88]}, "guest_Voronoi_volume_A3": 12.7, "largest_move_of_the_host_A": 0.28, "guest_Bader_charge_e": -0.61, "guest_Hirshfeld_moment_muB": 0.0, "segregation_energy_eV": -0.22}}, {"form": "in place of Cu, 3.2 Å from the plane (the tightest site)", "such_places_per_nm2": 4.52, "r²SCAN": {"site_without_the_guest": {"neighbours": "12 Cu at a mean 2.53 Å", "Voronoi_volume_A3": 11.4}, "guest_to_neighbours_A": {"Cu": [2.55, 2.56, 2.59, 2.59, 2.59, 2.61, 2.61, 2.64, 2.65, 2.65, 2.66, 2.67]}, "guest_Voronoi_volume_A3": 12.6, "largest_move_of_the_host_A": 0.12, "guest_Bader_charge_e": -0.61, "guest_Hirshfeld_moment_muB": 0.0, "segregation_energy_eV": 0.01}}, {"form": "interstitial, 0.6 Å from the plane", "such_places_per_nm2": 4.52, "r²SCAN": {"nearest_site_of_the_clean_cell_A": 1.57, "guest_to_neighbours_A": {"Cu": [2.41, 2.41, 2.41, 2.68, 2.69, 2.7, 2.73], "Ti": [2.43, 2.44, 2.44]}, "guest_Voronoi_volume_A3": 12.2, "largest_move_of_the_host_A": 0.93, "guest_Bader_charge_e": -0.86, "guest_Hirshfeld_moment_muB": 0.0, "segregation_energy_eV": 0.02}}, {"form": "near a site of Cu, whose atom it has pushed into a hole, 0.6 Å from the plane", "such_places_per_nm2": 13.55, "r²SCAN": {"site_without_the_guest": {"neighbours": "9 Cu at a mean 2.54 Å and 2 Ti at a mean 2.81 Å", "Voronoi_volume_A3": 12.5}, "guest_off_that_site_A": 0.9, "guest_to_neighbours_A": {"Cu": [2.33, 2.44, 2.45, 2.55, 2.72, 2.8], "Ti": [2.38, 2.43, 2.5], "N": [2.92]}, "guest_Voronoi_volume_A3": 12.4, "largest_move_of_the_host_but_for_the_pushed_atom_A": 0.88, "guest_Bader_charge_e": -0.82, "guest_Hirshfeld_moment_muB": 0.0, "segregation_energy_eV": 0.11}}], "lowest_form": {"segregation_energy_eV": {"r²SCAN": -1.07, "PBEsol": -1.09, "RPBE": -1.01}, "agreement": "The methods agree on the sign. In r²SCAN, PBEsol and RPBE the interface binds the guest. They span 0.08 eV, or 7% of the largest."}, "cohesion": {"method": "The cell is parted between its two materials by 13 Å of vacuum, with a dipole correction, and relaxed. The change in the work of separation is the guest's energy on the faces less that in its lowest form at the interface (Rice and Wang's measure), so a positive one strengthens it and a negative one embrittles it. This is ideal brittle parting, with no plasticity, and it matters only as far as the guest gathers there. r²SCAN relaxed 7 of the potential's forms on the faces. The two materials stay joined at the cell's second interface.", "lab_check": "This sort missed its lab check, of the sign of a guest's effect on adhesion. With the guest in the lowest form that counted on either face, r²SCAN (in some cases r²SCAN+rVV10) had the right sign in 12 of 13 cases where it lowers a measured adhesion, and in 6 of 11 where it raises one (3 of 11 before we found values on oxides' faces unsound, and stopped counting them). With the guest kept on the wire's face those were 9 of 13 and 9 of 11. Most of the measurements are loose, and a bare face can be far more reactive than a real one.", "doubts": ["Some of these results are doubtful; see the notes after them."], "with_the_guest_on_the_face_of_the_wire": {"form": "added, 1.9 Å beyond the outermost plane of the face of Cu", "r²SCAN": {"guest_to_neighbours_A": {"Cu": [2.37, 2.37, 2.37]}, "largest_move_of_the_host_A": 0.09, "guest_Bader_charge_e": -0.55, "guest_Hirshfeld_moment_muB": 0.0, "change_in_work_function_eV": 0.12, "segregation_energy_eV": -3.82}, "PBEsol": {"guest_Hirshfeld_moment_muB": 0.0}, "RPBE": {"guest_Hirshfeld_moment_muB": 0.0}, "change_in_work_of_separation_eV_per_guest": {"r²SCAN": -2.75, "PBEsol": -2.5, "RPBE": -2.42}, "at_this_coverage": {"r²SCAN": {"J_m2": -0.66, "percent_of_the_clean_work": -18.2}}, "agreement": "The methods agree on the sign. In r²SCAN, PBEsol and RPBE it lowers the work of this parting, which isn't the easiest. They span 0.33 eV, or 12% of the largest."}, "with_the_guest_on_the_face_of_the_other_material": {"form": "added, 1.9 Å beyond the outermost plane of the face of TiN", "r²SCAN": {"guest_to_neighbours_A": {"Ti": [2.5, 2.5, 2.5], "N": [3.02]}, "largest_move_of_the_host_A": 0.02, "guest_Bader_charge_e": -0.77, "guest_Hirshfeld_moment_muB": 0.12, "change_in_work_function_eV": -0.13, "segregation_energy_eV": -5.48}, "PBEsol": {"guest_Hirshfeld_moment_muB": 0.08}, "RPBE": {"guest_Hirshfeld_moment_muB": 0.09}, "change_in_work_of_separation_eV_per_guest": {"r²SCAN": -4.41, "PBEsol": -4.29, "RPBE": -4.11}, "at_this_coverage": {"r²SCAN": {"J_m2": -1.06, "percent_of_the_clean_work": -29.1}}, "agreement": "The methods agree on the sign. In r²SCAN, PBEsol and RPBE it lowers the work of separation of the interface. They span 0.30 eV, or 7% of the largest."}, "notes_on_the_results": {"doubts": ["In r²SCAN, PBEsol and RPBE, on the faces, the cell without the guest is magnetic, and the guest can change its moments.", "The clean Cu parts more easily within itself, so this isn't where the joint would break, and its own atoms may also gain by staying on the other face."]}}, "structure": {"about": "The lowest form at the interface, relaxed in r²SCAN, in Å, from the guest outwards. The interface is normal to z.", "cell": [[7.585, 4.379, 0.0], [-7.585, 4.379, 0.0], [0.0, 0.0, 24.258]], "atoms": "Cl 0.00 0.00 0.00; Cu 2.17 0.04 -0.56; Ti -1.50 0.00 1.76; Ti 1.09 -1.44 1.74; Ti 1.08 1.44 1.74; Cu 0.66 -2.38 -0.61; Cu 0.69 2.45 -0.58; Cu 0.70 0.78 -2.69; Cu -1.93 -2.11 -0.60; N 0.22 0.00 2.93; Cu -1.95 2.16 -0.60; Cu -0.58 -1.46 -2.68; Cu -3.10 0.02 -0.48; Cu -1.84 0.73 -2.66; Cu 1.93 -1.44 -2.67; Ti -1.45 -2.94 1.75; Ti -1.45 2.95 1.74; Cu 3.17 -2.10 -0.58; Cu 3.18 2.16 -0.60; N -2.29 -1.47 2.91; Cu -0.61 2.93 -2.63; N -2.29 1.48 2.91; Ti 3.58 0.00 1.76; N 0.23 -2.91 2.89; N 0.23 2.92 2.89; N 2.77 1.47 2.89; N 2.77 -1.46 2.89; Cu 3.23 0.74 -2.69; Cu -3.11 -1.42 -2.66; Ti -0.61 -1.46 4.12; Ti -0.61 1.47 4.12; Cu 1.96 2.94 -2.67; Ti -3.96 -1.43 1.73; Ti -3.96 1.44 1.73; Ti 1.92 0.00 4.13; Cu 0.70 -3.68 -2.66; Cu 4.58 0.03 -0.56; Cu 0.68 -0.71 -4.72; Cu -0.59 1.48 -4.71; Cu -1.85 -0.71 -4.71; Cu -4.34 0.77 -2.65; Ti -3.15 0.00 4.12; Cu 1.96 1.48 -4.73; Ti 1.92 -2.92 4.11; Ti 1.92 2.92 4.11; Cu 4.47 -1.43 -2.67; Cu -5.47 0.03 -0.56; N -1.46 0.01 5.39; Cu -0.57 -2.91 -4.73; N -4.84 0.00 2.88; N 1.07 -1.46 5.39; N 1.07 1.47 5.39; Cu 3.21 -0.72 -4.73; Cu -3.11 1.48 -4.72; Cu 1.95 -2.91 -4.71; Cu 0.67 3.66 -4.72; N 5.28 0.00 2.90; Ti 4.44 -1.46 4.12; Ti 4.44 1.46 4.12; N -1.45 -2.92 5.39; N -1.45 2.93 5.39; Cu 5.77 0.77 -2.65; Cu -4.38 -0.71 -4.72; N 3.60 0.01 5.39; Ti 0.23 0.01 6.66; Cu 4.48 1.48 -4.71; Ti -6.54 0.00 1.72; Cu -0.59 0.01 -6.77; N -3.98 -1.45 5.39; N -3.98 1.46 5.39; Cu 6.95 0.02 -0.46; Cu 1.94 0.01 -6.77; Cu 0.68 -2.17 -6.77; Cu 0.67 2.20 -6.77; Ti -2.30 -1.46 6.66; Ti -2.30 1.47 6.66; Ti 0.23 -2.91 6.66; Ti 0.23 2.92 6.66; Cu -1.85 -2.17 -6.77; Ti 2.76 -1.46 6.66; Ti 2.76 1.47 6.66; Cu -1.85 2.21 -6.77; Cu 5.74 -0.70 -4.71; Cu -3.12 0.02 -6.77; Cu 3.20 -2.18 -6.78; Cu 3.20 2.21 -6.78; N -0.61 -1.45 7.89; N -0.61 1.47 7.89; N 1.92 0.01 7.85; Ti 6.98 0.00 4.12; Cu 4.47 0.01 -6.78; Ti -4.83 0.01 6.66; N -6.51 0.01 5.38; N -3.14 0.01 7.85; Ti 5.28 0.01 6.66; N 1.92 -2.91 7.89; N 1.92 2.93 7.89; Cu -5.65 0.01 -6.77; Cu 0.66 0.74 -8.83; Cu -0.60 -1.45 -8.83; Cu -1.86 0.75 -8.82; Cu 1.94 -1.45 -8.83; Ti -1.49 0.01 9.03; N 4.44 -1.45 7.89; N 4.44 1.47 7.89; Ti 1.09 -1.43 9.03; Ti 1.09 1.44 9.03; Cu -0.59 2.93 -8.83; Cu 3.19 0.75 -8.83; Cu -3.12 -1.45 -8.83; Cu 1.93 2.93 -8.84; Cu 0.66 -3.63 -8.83; Ti -1.44 -2.94 9.03; Ti -1.44 2.95 9.03; Ti 3.57 0.01 9.03; Cu 6.99 0.01 -6.78; Cu -4.39 0.73 -8.83; Ti -3.97 -1.43 9.03; Ti -3.97 1.44 9.03; Cu 4.46 -1.45 -8.83; N 6.97 0.01 7.85; Cu 5.72 0.74 -8.83; Cu 0.68 -0.74 -10.89; Cu -0.60 1.47 -10.88; Cu -1.86 -0.69 -10.88; Cu 1.89 1.46 -10.88; Ti -6.54 0.01 9.03; Cu -0.63 -2.92 -10.89; Cu -0.48 0.01 11.31; Cu 3.20 -0.69 -10.89; Cu 1.92 0.01 11.24; Cu 1.92 -2.91 -10.88; Cu -3.16 1.46 -10.88; Cu 0.67 3.69 -10.89; Cu 0.59 -2.30 11.31; Cu 0.58 2.31 11.31; Cu -1.95 -2.07 11.31; Cu -1.94 2.08 11.31; Cu -3.14 0.01 11.24; Cu -4.37 -0.74 -10.89; Cu 4.45 1.47 -10.88; Cu 3.11 -2.07 11.31; Cu 3.12 2.08 11.31; Cu 4.58 0.01 11.31; Cu 5.74 -0.74 -10.88; Cu -5.53 0.01 11.31; Cu 6.97 0.01 11.24"}, "run_times": ["relaxations with the learned potential PET-MAD, which propose the guest's sites, 3 runs (108 to 147 atoms): 149 to 595 s each on 16 vCPUs (AMD EPYC).", "r²SCAN relaxation, 14 runs (108 to 148 atoms): 95 to 2,281 s each on 8 vCPUs (AMD EPYC, Intel Xeon).", "r²SCAN single point, with a search for lower electronic states, in the DFT code, 12 runs (108 to 148 atoms): 36 to 217 s each on one H200.", "PBEsol stresses of the perfect crystal, for its lattice, in the DFT code (1 atoms): 4 s on 16 vCPUs (AMD EPYC).", "PBEsol single point, with a search for lower electronic states, in the DFT code, 7 runs (108 to 148 atoms): 22 to 78 s each on one H200.", "RPBE stresses of the perfect crystal, for its lattice, in the DFT code (1 atoms): 5 s on 16 vCPUs (AMD EPYC).", "RPBE single point, with a search for lower electronic states, in the DFT code, 6 runs (108 to 148 atoms): 23 to 82 s each on one H200.", "RPBE single point, with a search for lower electronic states, in the DFT code, 2 runs (108 to 148 atoms): 30 to 83 s each on one H100.", "r²SCAN relaxation (147 atoms): 54 s on one H100.", "r²SCAN relaxation, in which at least one calculation stopped for want of memory, 4 runs: 585 to 1,222 s each on 16 vCPUs (AMD EPYC, Intel Xeon).", "r²SCAN relaxation, 4 runs (147 to 148 atoms): 501 to 2,245 s each on 32 vCPUs (AMD EPYC, Intel Xeon).", "r²SCAN relaxation, 4 runs (147 to 148 atoms): 34 to 42 s each on one H200.", "r²SCAN single point, with a search for lower electronic states, in the DFT code, 2 runs (148 atoms): 2,102 to 4,243 s each on 32 vCPUs (Intel Xeon).", "PBEsol single point, with a search for lower electronic states, in the DFT code (148 atoms): 75 s on one H100."]}